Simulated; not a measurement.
{"material": "amorphous Mg₁O₀.₆₁N₀.₂₆ on GaN", "family": "amorphous insulators on GaN and silicon carbide", "design": {"channel": "GaN", "host": "Mg", "guest": null, "share": 0.1, "nitrogen": 0.3}, "what": "one periodic stack of amorphous Mg₁O₀.₆₁N₀.₂₆ and GaN(0001), with two interfaces", "formula": "Ga120Mg78H18N142O54", "method": "Quenched from the melt with the learned potential PET-MAD, and partly relaxed in r²SCAN with the channel's inner planes held. The barriers use this stack's line-up, HSE06 edges for the channel, and dielectric-dependent PBE0 edges for the vibrating glass. The channel is two mirrored halves, whose backs are capped with hydrogen and face each other across a gap.", "check_against_measurements": {"summary": "Barriers for holes were compared with 18 photoemission values from three groups, mostly of simple oxides on GaN. A change of insulator within one group's values was 0.63 eV off, against 1.03 eV for predicting no change, but among the metal oxides alone it was hardly better than predicting no change. Barriers for electrons failed the same check (1.6 eV off, no better than no change), and oxynitrides, the interface's own dipole and the other properties are unchecked.", "properties": {"barrier for holes": {"bar": "missed, with an error in a change of 0.63 eV, where 0.5 was allowed and predicting no change gives 1.03", "least_change_taken_as_resolved": "0.65 eV"}}, "failed": {"barrier for electrons": "an error in a change of 1.63 eV, against a bar of 0.50 and 1.60 for predicting no change"}}, "known_limit": "Against 12 measured cases on GaN and SiC, ten of this method's conduction edges were within about 0.8 eV, as often high as low. MgO's was about 3 eV too low, and that of an oxide of Al and Ti 1.5 eV too high. So a change in the barrier for electrons between insulators was no better than predicting none.", "caveats": ["By our own rule, a cell is partly crystallised if its cations' strongest Bragg peak is over half a perfect crystal's. Glassy ones have 0.15 to 0.4 of it, and some lie between.", "The hybrid's gaps of these glasses can miss those of real films by about 2 eV either way. Silica's is 9.9 eV against a measured 8.9 (Afanas'ev and Stesmans, 2000), and MgO's barriers on GaN are 2.3 eV for holes and 0.1 for electrons, against a measured 1.2 and 2.8 (Supardan and colleagues, 2019)."], "why_null": "On GaN, this method put the conduction edge about 3 eV too low for MgO, and 1.5 eV too high for an oxide of Al and Ti, so it gives no barrier for electrons for insulators like those.", "against_photoemission": "This very pair wasn't compared. In the check's MgO on GaN, the insulator's conduction edge over the channel's valence edge is 2.91 eV below one group's measured value, and the barrier for holes is 1.12 eV above one group's measured value. Nitrogen moves the valence edge, and this design may miss by another amount.", "quench_ps": 13.8, "partly_crystallised": false, "strongest_bragg_peak_of_the_cations": 0.303, "barriers_ev": {"electrons": null, "holes": 0.304}, "r2scan_gap_at_one_k_point_ev": 0.959, "largest_force_left_ev_angstrom": 0.062, "structure_from_learned_potential": {"lattice_angstrom": [[9.567, 5.524, 0.0], [-9.567, 5.524, 0.0], [0.0, 0.0, 48.689]], "sites_fractional": [["Ga", 0.0081, 0.5127, 0.5801], ["Ga", 0.1776, 0.8394, 0.5751], ["Ga", 0.0015, 0.0032, 0.5757], ["Ga", 0.1733, 0.3342, 0.5764], ["Ga", 0.3412, 0.665, 0.5776], ["Ga", 0.3393, 0.1677, 0.5752], ["Ga", 0.4995, 0.4978, 0.5784], ["Ga", 0.6663, 0.835, 0.5689], ["Ga", 0.5106, 0.0041, 0.5788], ["Ga", 0.6724, 0.3352, 0.5745], ["Ga", 0.8398, 0.6747, 0.5759], ["Ga", 0.8374, 0.1724, 0.5779], ["N", 0.174, 0.67, 0.5633], ["N", 0.3437, 0.0043, 0.5626], ["N", 0.1693, 0.1661, 0.5629], ["N", 0.3381, 0.4976, 0.5627], ["N", 0.5014, 0.8351, 0.5618], ["N", 0.5048, 0.3371, 0.5629], ["N", 0.6674, 0.6666, 0.5639], ["N", 0.8352, 0.0037, 0.5632], ["N", 0.6743, 0.17, 0.5625], ["N", 0.8395, 0.5072, 0.5635], ["N", 0.0064, 0.8389, 0.563], ["N", 0.0056, 0.3397, 0.565], ["Ga", 0.167, 0.6661, 0.5235], ["Ga", 0.3351, 0.0005, 0.523], ["Ga", 0.1676, 0.1673, 0.5228], ["Ga", 0.334, 0.4999, 0.5231], ["Ga", 0.4975, 0.8336, 0.5221], ["Ga", 0.5005, 0.334, 0.5229], ["Ga", 0.6661, 0.6641, 0.5225], ["Ga", 0.8353, 0.0028, 0.5222], ["Ga", 0.6672, 0.1662, 0.523], ["Ga", 0.8353, 0.5007, 0.5233], ["Ga", 0.0013, 0.834, 0.5229], ["Ga", 0.0009, 0.3352, 0.5242], ["N", 0.0, 0.5, 0.5098], ["N", 0.1667, 0.8333, 0.5098], ["N", 0.0, 0.0, 0.5098], ["N", 0.1667, 0.3333, 0.5098], ["N", 0.3333, 0.6667, 0.5098], ["N", 0.3333, 0.1667, 0.5098], ["N", 0.5, 0.5, 0.5098], ["N", 0.6667, 0.8333, 0.5098], ["N", 0.5, 0.0, 0.5098], ["N", 0.6667, 0.3333, 0.5098], ["N", 0.8333, 0.6667, 0.5098], ["N", 0.8333, 0.1667, 0.5098], ["Ga", 0.0, 0.5, 0.4696], ["Ga", 0.1667, 0.8333, 0.4696], ["Ga", 0.0, 0.0, 0.4696], ["Ga", 0.1667, 0.3333, 0.4696], ["Ga", 0.3333, 0.6667, 0.4696], ["Ga", 0.3333, 0.1667, 0.4696], ["Ga", 0.5, 0.5, 0.4696], ["Ga", 0.6667, 0.8333, 0.4696], ["Ga", 0.5, 0.0, 0.4696], ["Ga", 0.6667, 0.3333, 0.4696], ["Ga", 0.8333, 0.6667, 0.4696], ["Ga", 0.8333, 0.1667, 0.4696], ["N", 0.1667, 0.6667, 0.4564], ["N", 0.3333, 1.0, 0.4564], ["N", 0.1667, 0.1667, 0.4564], ["N", 0.3333, 0.5, 0.4564], ["N", 0.5, 0.8333, 0.4564], ["N", 0.5, 0.3333, 0.4564], ["N", 0.6667, 0.6667, 0.4564], ["N", 0.8333, 1.0, 0.4564], ["N", 0.6667, 0.1667, 0.4564], ["N", 0.8333, 0.5, 0.4564], ["N", 0.0, 0.8333, 0.4564], ["N", 1.0, 0.3333, 0.4564], ["Ga", 0.1667, 0.6667, 0.4162], ["Ga", 0.3333, 1.0, 0.4162], ["Ga", 0.1667, 0.1667, 0.4162], ["Ga", 0.3333, 0.5, 0.4162], ["Ga", 0.5, 0.8333, 0.4162], ["Ga", 0.5, 0.3333, 0.4162], ["Ga", 0.6667, 0.6667, 0.4162], ["Ga", 0.8333, 1.0, 0.4162], ["Ga", 0.6667, 0.1667, 0.4162], ["Ga", 0.8333, 0.5, 0.4162], ["Ga", 0.0, 0.8333, 0.4162], ["Ga", 1.0, 0.3333, 0.4162], ["N", 0.0, 0.5, 0.4031], ["N", 0.1667, 0.8333, 0.4031], ["N", 0.0, 0.0, 0.4031], ["N", 0.1667, 0.3333, 0.4031], ["N", 0.3333, 0.6667, 0.4031], ["N", 0.3333, 0.1667, 0.4031], ["N", 0.5, 0.5, 0.4031], ["N", 0.6667, 0.8333, 0.4031], ["N", 0.5, 0.0, 0.4031], ["N", 0.6667, 0.3333, 0.4031], ["N", 0.8333, 0.6667, 0.4031], ["N", 0.8333, 0.1667, 0.4031], ["Ga", 0.0, 0.5, 0.3629], ["Ga", 0.1667, 0.8333, 0.3629], ["Ga", 0.0, 0.0, 0.3629], ["Ga", 0.1667, 0.3333, 0.3629], ["Ga", 0.3333, 0.6667, 0.3629], ["Ga", 0.3333, 0.1667, 0.3629], ["Ga", 0.5, 0.5, 0.3629], ["Ga", 0.6667, 0.8333, 0.3629], ["Ga", 0.5, 0.0, 0.3629], ["Ga", 0.6667, 0.3333, 0.3629], ["Ga", 0.8333, 0.6667, 0.3629], ["Ga", 0.8333, 0.1667, 0.3629], ["N", 0.1667, 0.6667, 0.3497], ["N", 0.3333, 1.0, 0.3497], ["N", 0.1667, 0.1667, 0.3497], ["N", 0.3333, 0.5, 0.3497], ["N", 0.5, 0.8333, 0.3497], ["N", 0.5, 0.3333, 0.3497], ["N", 0.6667, 0.6667, 0.3497], ["N", 0.8333, 1.0, 0.3497], ["N", 0.6667, 0.1667, 0.3497], ["N", 0.8333, 0.5, 0.3497], ["N", 0.0, 0.8333, 0.3497], ["N", 1.0, 0.3333, 0.3497], ["H", 0.3333, 1.0, 0.3288], ["H", 0.1667, 0.1667, 0.3288], ["H", 0.3333, 0.5, 0.3288], ["H", 0.5, 0.8333, 0.3288], ["H", 0.6667, 0.6667, 0.3288], ["H", 0.6667, 0.1667, 0.3288], ["H", 0.8333, 0.5, 0.3288], ["H", 0.0, 0.8333, 0.3288], ["H", 1.0, 0.3333, 0.3288], ["Ga", 0.0003, 0.5004, 0.0006], ["Ga", 0.1658, 0.8348, 0.9982], ["Ga", 0.9963, 0.9935, 0.9994], ["Ga", 0.1603, 0.3243, 0.9963], ["Ga", 0.3309, 0.6674, 0.9976], ["Ga", 0.336, 0.1684, 0.9962], ["Ga", 0.4994, 0.498, 0.0057], ["Ga", 0.6583, 0.8294, 0.0008], ["Ga", 0.5057, 0.0054, 0.9949], ["Ga", 0.6698, 0.355, 0.999], ["Ga", 0.8154, 0.6448, 0.9993], ["Ga", 0.8305, 0.1694, 0.0065], ["N", 0.1652, 0.6683, 0.0129], ["N", 0.3346, 0.0009, 0.0113], ["N", 0.1638, 0.1602, 0.0121], ["N", 0.3285, 0.4949, 0.0122], ["N", 0.4976, 0.8363, 0.013], ["N", 0.4968, 0.3304, 0.0142], ["N", 0.6643, 0.6676, 0.0146], ["N", 0.8299, 0.9991, 0.0124], ["N", 0.6661, 0.1778, 0.0115], ["N", 0.8383, 0.499, 0.0155], ["N", 0.9889, 0.8218, 0.0111], ["N", 0.0012, 0.3334, 0.0134], ["Ga", 0.1671, 0.6679, 0.0527], ["Ga", 0.3338, 0.0002, 0.0516], ["Ga", 0.1675, 0.1664, 0.0521], ["Ga", 0.3311, 0.4997, 0.053], ["Ga", 0.4986, 0.834, 0.0526], ["Ga", 0.4989, 0.3309, 0.054], ["Ga", 0.6677, 0.6677, 0.0544], ["Ga", 0.8335, 0.9985, 0.0538], ["Ga", 0.6636, 0.1675, 0.053], ["Ga", 0.8341, 0.4997, 0.0543], ["Ga", 0.9991, 0.8311, 0.0523], ["Ga", 0.0024, 0.3353, 0.0538], ["N", 0.0, 0.5, 0.0665], ["N", 0.1667, 0.8333, 0.0665], ["N", 0.0, 0.0, 0.0665], ["N", 0.1667, 0.3333, 0.0665], ["N", 0.3333, 0.6667, 0.0665], ["N", 0.3333, 0.1667, 0.0665], ["N", 0.5, 0.5, 0.0665], ["N", 0.6667, 0.8333, 0.0665], ["N", 0.5, 0.0, 0.0665], ["N", 0.6667, 0.3333, 0.0665], ["N", 0.8333, 0.6667, 0.0665], ["N", 0.8333, 0.1667, 0.0665], ["Ga", 0.0, 0.5, 0.1067], ["Ga", 0.1667, 0.8333, 0.1067], ["Ga", 0.0, 0.0, 0.1067], ["Ga", 0.1667, 0.3333, 0.1067], ["Ga", 0.3333, 0.6667, 0.1067], ["Ga", 0.3333, 0.1667, 0.1067], ["Ga", 0.5, 0.5, 0.1067], ["Ga", 0.6667, 0.8333, 0.1067], ["Ga", 0.5, 0.0, 0.1067], ["Ga", 0.6667, 0.3333, 0.1067], ["Ga", 0.8333, 0.6667, 0.1067], ["Ga", 0.8333, 0.1667, 0.1067], ["N", 0.1667, 0.6667, 0.1198], ["N", 0.3333, 1.0, 0.1198], ["N", 0.1667, 0.1667, 0.1198], ["N", 0.3333, 0.5, 0.1198], ["N", 0.5, 0.8333, 0.1198], ["N", 0.5, 0.3333, 0.1198], ["N", 0.6667, 0.6667, 0.1198], ["N", 0.8333, 1.0, 0.1198], ["N", 0.6667, 0.1667, 0.1198], ["N", 0.8333, 0.5, 0.1198], ["N", 0.0, 0.8333, 0.1198], ["N", 1.0, 0.3333, 0.1198], ["Ga", 0.1667, 0.6667, 0.16], ["Ga", 0.3333, 1.0, 0.16], ["Ga", 0.1667, 0.1667, 0.16], ["Ga", 0.3333, 0.5, 0.16], ["Ga", 0.5, 0.8333, 0.16], ["Ga", 0.5, 0.3333, 0.16], ["Ga", 0.6667, 0.6667, 0.16], ["Ga", 0.8333, 1.0, 0.16], ["Ga", 0.6667, 0.1667, 0.16], ["Ga", 0.8333, 0.5, 0.16], ["Ga", 0.0, 0.8333, 0.16], ["Ga", 1.0, 0.3333, 0.16], ["N", 0.0, 0.5, 0.1732], ["N", 0.1667, 0.8333, 0.1732], ["N", 0.0, 0.0, 0.1732], ["N", 0.1667, 0.3333, 0.1732], ["N", 0.3333, 0.6667, 0.1732], ["N", 0.3333, 0.1667, 0.1732], ["N", 0.5, 0.5, 0.1732], ["N", 0.6667, 0.8333, 0.1732], ["N", 0.5, 0.0, 0.1732], ["N", 0.6667, 0.3333, 0.1732], ["N", 0.8333, 0.6667, 0.1732], ["N", 0.8333, 0.1667, 0.1732], ["Ga", 0.0, 0.5, 0.2134], ["Ga", 0.1667, 0.8333, 0.2134], ["Ga", 0.0, 0.0, 0.2134], ["Ga", 0.1667, 0.3333, 0.2134], ["Ga", 0.3333, 0.6667, 0.2134], ["Ga", 0.3333, 0.1667, 0.2134], ["Ga", 0.5, 0.5, 0.2134], ["Ga", 0.6667, 0.8333, 0.2134], ["Ga", 0.5, 0.0, 0.2134], ["Ga", 0.6667, 0.3333, 0.2134], ["Ga", 0.8333, 0.6667, 0.2134], ["Ga", 0.8333, 0.1667, 0.2134], ["N", 0.1667, 0.6667, 0.2265], ["N", 0.3333, 1.0, 0.2265], ["N", 0.1667, 0.1667, 0.2265], ["N", 0.3333, 0.5, 0.2265], ["N", 0.5, 0.8333, 0.2265], ["N", 0.5, 0.3333, 0.2265], ["N", 0.6667, 0.6667, 0.2265], ["N", 0.8333, 1.0, 0.2265], ["N", 0.6667, 0.1667, 0.2265], ["N", 0.8333, 0.5, 0.2265], ["N", 0.0, 0.8333, 0.2265], ["N", 1.0, 0.3333, 0.2265], ["H", 0.3333, 1.0, 0.2475], ["H", 0.1667, 0.1667, 0.2475], ["H", 0.3333, 0.5, 0.2475], ["H", 0.5, 0.8333, 0.2475], ["H", 0.6667, 0.6667, 0.2475], ["H", 0.6667, 0.1667, 0.2475], ["H", 0.8333, 0.5, 0.2475], ["H", 0.0, 0.8333, 0.2475], ["H", 1.0, 0.3333, 0.2475], ["Mg", 0.0075, 0.5198, 0.6655], ["Mg", 0.5083, 0.8316, 0.6315], ["Mg", 0.1597, 0.1475, 0.9477], ["O", 0.0963, 0.7818, 0.8078], ["Mg", 0.3416, 0.5289, 0.8298], ["Mg", 0.2378, 0.2012, 0.7882], ["N", 0.833, 0.1971, 0.8093], ["O", 0.5397, 0.2204, 0.823], ["O", 0.3235, 0.8125, 0.6625], ["O", 0.5031, 0.4845, 0.6173], ["O", 0.343, 0.1693, 0.6133], ["Mg", 0.6544, 0.6474, 0.9432], ["Mg", 0.7239, 0.0948, 0.7724], ["N", 0.5319, 0.9053, 0.7669], ["Mg", 0.4039, 0.9289, 0.8732], ["Mg", 0.0238, 0.8565, 0.6285], ["O", 0.4698, 0.5972, 0.6768], ["O", 0.9426, 0.2785, 0.7228], ["O", 0.8654, 0.3454, 0.9137], ["N", 0.3532, 0.1891, 0.9578], ["Mg", 0.3479, 0.1536, 0.6845], ["Mg", 0.9244, 0.9236, 0.8845], ["N", 0.3131, 0.9536, 0.7171], ["Mg", 0.815, 0.9429, 0.9423], ["Mg", 0.0754, 0.9005, 0.8365], ["Mg", 0.3611, 0.0387, 0.8173], ["N", 0.1495, 0.4501, 0.6644], ["Mg", 0.8259, 0.5136, 0.6264], ["N", 0.3192, 0.6601, 0.9601], ["N", 0.1745, 0.4908, 0.9092], ["N", 0.5324, 0.0085, 0.6162], ["O", 0.6787, 0.3384, 0.6123], ["Mg", 0.8299, 0.4819, 0.9386], ["Mg", 0.5703, 0.3384, 0.7385], ["O", 0.8345, 0.7798, 0.7696], ["Mg", 0.492, 0.8196, 0.9469], ["Mg", 0.7748, 0.0636, 0.71], ["Mg", 0.8576, 0.1871, 0.8893], ["N", 0.3382, 0.3003, 0.8735], ["Mg", 0.6663, 0.8573, 0.8927], ["N", 0.529, 0.0122, 0.9571], ["Mg", 0.7081, 0.5998, 0.7868], ["O", 0.5873, 0.9093, 0.7006], ["Mg", 0.8955, 0.0653, 0.8317], ["O", 0.397, 0.2861, 0.7162], ["Mg", 0.1428, 0.4596, 0.7393], ["Mg", 0.2105, 0.6965, 0.627], ["Mg", 0.3372, 0.6583, 0.8909], ["O", 0.0612, 0.0281, 0.728], ["Mg", 0.1869, 0.8602, 0.6813], ["N", 0.3596, 0.6587, 0.6148], ["O", 0.7731, 0.036, 0.9143], ["N", 0.6974, 0.5059, 0.9686], ["Mg", 0.6865, 0.1873, 0.6341], ["Mg", 0.8484, 0.3845, 0.7367], ["O", 0.1638, 0.8425, 0.959], ["O", 0.9491, 0.7639, 0.863], ["Mg", 0.1711, 0.1474, 0.6297], ["Mg", 0.8435, 0.5781, 0.8406], ["Mg", 0.0315, 0.5293, 0.8922], ["Mg", 0.2104, 0.7237, 0.8335], ["Mg", 0.0201, 0.587, 0.7914], ["Mg", 0.438, 0.0133, 0.7545], ["N", 0.1889, 0.33, 0.7624], ["Mg", 0.6652, 0.6414, 0.6364], ["O", 0.6561, 0.5369, 0.8551], ["Mg", 0.5169, 0.3642, 0.9417], ["Mg", 0.0783, 0.3392, 0.7954], ["O", 0.6713, 0.4451, 0.9097], ["O", 0.2197, 0.732, 0.8736], ["O", 0.3997, 0.0353, 0.9053], ["Mg", 0.6453, 0.7832, 0.683], ["Mg", 0.3629, 0.0151, 0.6321], ["N", 0.0122, 0.5303, 0.6193], ["O", 0.9865, 0.9782, 0.9609], ["Mg", 0.4254, 0.4912, 0.7753], ["Mg", 0.2968, 0.4883, 0.9422], ["O", 0.8237, 0.8, 0.6982], ["Mg", 0.3537, 0.0146, 0.9452], ["O", 0.8199, 0.521, 0.802], ["Mg", 0.4803, 0.8145, 0.8035], ["O", 0.427, 0.9061, 0.8309], ["Mg", 0.6502, 0.796, 0.7685], ["Mg", 0.6618, 0.3281, 0.7921], ["Mg", 0.0229, 0.8909, 0.7859], ["Mg", 0.0018, 0.9873, 0.6876], ["O", 0.6625, 0.1436, 0.8751], ["N", 0.0157, 0.2205, 0.8618], ["N", 0.1341, 0.3063, 0.9584], ["O", 0.0273, 0.5471, 0.7517], ["O", 0.9921, 0.6629, 0.9154], ["N", 0.1575, 0.009, 0.662], ["Mg", 0.1828, 0.3418, 0.8874], ["N", 0.1455, 0.5242, 0.8171], ["Mg", 0.1507, 0.6641, 0.9465], ["Mg", 0.6524, 0.1338, 0.8353], ["O", 0.7246, 0.5255, 0.6596], ["Mg", 0.8289, 0.6249, 0.6941], ["Mg", 0.4631, 0.7776, 0.7323], ["O", 0.8897, 0.459, 0.8621], ["Mg", 0.1194, 0.8222, 0.8877], ["Mg", 0.0032, 0.8386, 0.9367], ["Mg", 0.5143, 0.3175, 0.6308], ["O", 0.6535, 0.8048, 0.963], ["Mg", 0.2557, 0.0893, 0.7358], ["Mg", 0.0171, 0.1675, 0.7438], ["O", 0.8422, 0.6923, 0.6142], ["Mg", 0.6822, 0.3465, 0.6794], ["O", 0.6808, 0.8269, 0.6429], ["Mg", 0.0161, 0.3669, 0.939], ["N", 0.5472, 0.6669, 0.8033], ["O", 0.1051, 0.9819, 0.9056], ["O", 0.4726, 0.509, 0.9281], ["O", 0.8984, 0.0834, 0.6769], ["O", 0.1862, 0.853, 0.6134], ["Mg", 0.3048, 0.6294, 0.6805], ["O", 0.4512, 0.6175, 0.8646], ["Mg", 0.8084, 0.6357, 0.8931], ["Mg", 0.1835, 0.2072, 0.8432], ["Mg", 0.8714, 0.8739, 0.7352], ["Mg", 0.0292, 0.3572, 0.6279], ["O", 0.3281, 0.3522, 0.8157], ["Mg", 0.3297, 0.4898, 0.6356], ["Mg", 0.4815, 0.3516, 0.84], ["O", 0.8399, 0.3272, 0.6658], ["O", 0.8527, 0.1774, 0.6165], ["O", 0.4903, 0.8413, 0.9033], ["O", 0.5614, 0.4195, 0.7732], ["Mg", 0.6303, 0.7009, 0.8427], ["Mg", 0.1485, 0.7087, 0.7261], ["O", 0.9834, 0.4973, 0.9625], ["O", 0.8137, 0.0113, 0.7466], ["O", 0.275, 0.6343, 0.7201], ["Mg", 0.591, 0.0519, 0.9162], ["O", 0.9909, 0.0035, 0.6141], ["O", 0.1784, 0.3193, 0.6147], ["N", 0.5123, 0.1725, 0.6635], ["O", 0.5226, 0.634, 0.741], ["Mg", 0.4665, 0.9799, 0.6868], ["Mg", 0.9857, 0.2865, 0.6831], ["Mg", 0.7252, 0.3374, 0.8863], ["N", 0.7924, 0.784, 0.9143], ["Mg", 0.4368, 0.4892, 0.7114], ["Mg", 0.296, 0.1137, 0.8885], ["O", 0.0306, 0.6735, 0.691], ["O", 0.6622, 0.2306, 0.756], ["O", 0.7366, 0.4451, 0.7151], ["O", 0.7686, 0.8952, 0.8566], ["Mg", 0.9677, 0.3628, 0.8404], ["N", 0.0677, 0.052, 0.8128], ["Mg", 0.8424, 0.0155, 0.6368], ["O", 0.3127, 0.0766, 0.7749], ["O", 0.2562, 0.9933, 0.854], ["Mg", 0.5001, 0.4849, 0.8885]]}, "structure_after_r2scan": {"lattice_angstrom": [[9.567, 5.524, 0.0], [-9.567, 5.524, 0.0], [0.0, 0.0, 48.689]], "sites_fractional": [["Ga", 0.0068, 0.5123, 0.5802], ["Ga", 0.1764, 0.8393, 0.5752], ["Ga", 0.0003, 0.0025, 0.5757], ["Ga", 0.1726, 0.3335, 0.5765], ["Ga", 0.3401, 0.6641, 0.5778], ["Ga", 0.3381, 0.167, 0.5753], ["Ga", 0.4982, 0.4969, 0.5784], ["Ga", 0.6653, 0.8346, 0.5693], ["Ga", 0.5097, 0.0032, 0.5789], ["Ga", 0.6707, 0.334, 0.5746], ["Ga", 0.8385, 0.6742, 0.5759], ["Ga", 0.8365, 0.1719, 0.578], ["N", 0.1726, 0.6698, 0.5635], ["N", 0.3426, 0.004, 0.5628], ["N", 0.1685, 0.1656, 0.563], ["N", 0.3373, 0.497, 0.5628], ["N", 0.5003, 0.8344, 0.5619], ["N", 0.5036, 0.3362, 0.5631], ["N", 0.6663, 0.666, 0.564], ["N", 0.8344, 0.0035, 0.5633], ["N", 0.6736, 0.1696, 0.5627], ["N", 0.8381, 0.5064, 0.5637], ["N", 0.0052, 0.8383, 0.5631], ["N", 0.0051, 0.3395, 0.5652], ["Ga", 0.167, 0.6662, 0.5237], ["Ga", 0.3351, 0.0006, 0.5231], ["Ga", 0.1675, 0.1672, 0.5229], ["Ga", 0.3339, 0.4997, 0.5232], ["Ga", 0.4974, 0.8336, 0.5223], ["Ga", 0.5003, 0.3339, 0.5231], ["Ga", 0.6659, 0.6641, 0.5226], ["Ga", 0.8349, 0.0026, 0.5223], ["Ga", 0.6671, 0.1662, 0.5231], ["Ga", 0.8351, 0.5007, 0.5235], ["Ga", 0.0013, 0.834, 0.5229], ["Ga", 0.0009, 0.3352, 0.5243], ["N", 0.0, 0.5, 0.5098], ["N", 0.1667, 0.8333, 0.5098], ["N", 0.0, 0.0, 0.5098], ["N", 0.1667, 0.3333, 0.5098], ["N", 0.3333, 0.6667, 0.5098], ["N", 0.3333, 0.1667, 0.5098], ["N", 0.5, 0.5, 0.5098], ["N", 0.6667, 0.8333, 0.5098], ["N", 0.5, 0.0, 0.5098], ["N", 0.6667, 0.3333, 0.5098], ["N", 0.8333, 0.6667, 0.5098], ["N", 0.8333, 0.1667, 0.5098], ["Ga", 0.0, 0.5, 0.4696], ["Ga", 0.1667, 0.8333, 0.4696], ["Ga", 0.0, 0.0, 0.4696], ["Ga", 0.1667, 0.3333, 0.4696], ["Ga", 0.3333, 0.6667, 0.4696], ["Ga", 0.3333, 0.1667, 0.4696], ["Ga", 0.5, 0.5, 0.4696], ["Ga", 0.6667, 0.8333, 0.4696], ["Ga", 0.5, 0.0, 0.4696], ["Ga", 0.6667, 0.3333, 0.4696], ["Ga", 0.8333, 0.6667, 0.4696], ["Ga", 0.8333, 0.1667, 0.4696], ["N", 0.1667, 0.6667, 0.4564], ["N", 0.3333, 1.0, 0.4564], ["N", 0.1667, 0.1667, 0.4564], ["N", 0.3333, 0.5, 0.4564], ["N", 0.5, 0.8333, 0.4564], ["N", 0.5, 0.3333, 0.4564], ["N", 0.6667, 0.6667, 0.4564], ["N", 0.8333, 1.0, 0.4564], ["N", 0.6667, 0.1667, 0.4564], ["N", 0.8333, 0.5, 0.4564], ["N", 0.0, 0.8333, 0.4564], ["N", 1.0, 0.3333, 0.4564], ["Ga", 0.1667, 0.6667, 0.4162], ["Ga", 0.3333, 1.0, 0.4162], ["Ga", 0.1667, 0.1667, 0.4162], ["Ga", 0.3333, 0.5, 0.4162], ["Ga", 0.5, 0.8333, 0.4162], ["Ga", 0.5, 0.3333, 0.4162], ["Ga", 0.6667, 0.6667, 0.4162], ["Ga", 0.8333, 1.0, 0.4162], ["Ga", 0.6667, 0.1667, 0.4162], ["Ga", 0.8333, 0.5, 0.4162], ["Ga", 0.0, 0.8333, 0.4162], ["Ga", 1.0, 0.3333, 0.4162], ["N", 0.0, 0.5, 0.4031], ["N", 0.1667, 0.8333, 0.4031], ["N", 0.0, 0.0, 0.4031], ["N", 0.1667, 0.3333, 0.4031], ["N", 0.3333, 0.6667, 0.4031], ["N", 0.3333, 0.1667, 0.4031], ["N", 0.5, 0.5, 0.4031], ["N", 0.6667, 0.8333, 0.4031], ["N", 0.5, 0.0, 0.4031], ["N", 0.6667, 0.3333, 0.4031], ["N", 0.8333, 0.6667, 0.4031], ["N", 0.8333, 0.1667, 0.4031], ["Ga", 0.0, 0.5, 0.3629], ["Ga", 0.1667, 0.8333, 0.3629], ["Ga", 0.0, 0.0, 0.3629], ["Ga", 0.1667, 0.3333, 0.3629], ["Ga", 0.3333, 0.6667, 0.3629], ["Ga", 0.3333, 0.1667, 0.3629], ["Ga", 0.5, 0.5, 0.3629], ["Ga", 0.6667, 0.8333, 0.3629], ["Ga", 0.5, 0.0, 0.3629], ["Ga", 0.6667, 0.3333, 0.3629], ["Ga", 0.8333, 0.6667, 0.3629], ["Ga", 0.8333, 0.1667, 0.3629], ["N", 0.1667, 0.6667, 0.3497], ["N", 0.3333, 1.0, 0.3497], ["N", 0.1667, 0.1667, 0.3497], ["N", 0.3333, 0.5, 0.3497], ["N", 0.5, 0.8333, 0.3497], ["N", 0.5, 0.3333, 0.3497], ["N", 0.6667, 0.6667, 0.3497], ["N", 0.8333, 1.0, 0.3497], ["N", 0.6667, 0.1667, 0.3497], ["N", 0.8333, 0.5, 0.3497], ["N", 0.0, 0.8333, 0.3497], ["N", 1.0, 0.3333, 0.3497], ["H", 0.3333, 1.0, 0.3288], ["H", 0.1667, 0.1667, 0.3288], ["H", 0.3333, 0.5, 0.3288], ["H", 0.5, 0.8333, 0.3288], ["H", 0.6667, 0.6667, 0.3288], ["H", 0.6667, 0.1667, 0.3288], ["H", 0.8333, 0.5, 0.3288], ["H", 0.0, 0.8333, 0.3288], ["H", 1.0, 0.3333, 0.3288], ["Ga", 0.9992, 0.4999, 0.0007], ["Ga", 0.1651, 0.8338, 0.9983], ["Ga", 0.9953, 0.9927, 0.9995], ["Ga", 0.1594, 0.324, 0.9965], ["Ga", 0.3297, 0.6662, 0.9979], ["Ga", 0.3348, 0.1679, 0.9967], ["Ga", 0.5018, 0.4977, 0.0044], ["Ga", 0.6578, 0.829, 0.001], ["Ga", 0.5048, 0.0045, 0.9954], ["Ga", 0.6682, 0.3533, 0.9993], ["Ga", 0.8146, 0.6447, 0.9995], ["Ga", 0.831, 0.1695, 0.0059], ["N", 0.164, 0.6676, 0.013], ["N", 0.3333, 0.9998, 0.0115], ["N", 0.1625, 0.1595, 0.0123], ["N", 0.3303, 0.4945, 0.0118], ["N", 0.4971, 0.8357, 0.0131], ["N", 0.4962, 0.3296, 0.0144], ["N", 0.6644, 0.6677, 0.0147], ["N", 0.8295, 0.999, 0.0123], ["N", 0.6662, 0.1771, 0.0116], ["N", 0.8371, 0.4985, 0.0156], ["N", 0.9891, 0.8216, 0.0112], ["N", 0.0009, 0.3339, 0.0136], ["Ga", 0.1668, 0.6678, 0.0527], ["Ga", 0.3335, 0.0001, 0.0516], ["Ga", 0.1673, 0.1663, 0.0521], ["Ga", 0.3317, 0.4995, 0.0526], ["Ga", 0.4985, 0.8339, 0.0526], ["Ga", 0.4988, 0.3312, 0.054], ["Ga", 0.6673, 0.6674, 0.0543], ["Ga", 0.8333, 0.9987, 0.0536], ["Ga", 0.6638, 0.1676, 0.0528], ["Ga", 0.8341, 0.4998, 0.0543], ["Ga", 0.999, 0.8309, 0.0522], ["Ga", 0.0022, 0.3353, 0.0537], ["N", 0.0, 0.5, 0.0665], ["N", 0.1667, 0.8333, 0.0665], ["N", 0.0, 0.0, 0.0665], ["N", 0.1667, 0.3333, 0.0665], ["N", 0.3333, 0.6667, 0.0665], ["N", 0.3333, 0.1667, 0.0665], ["N", 0.5, 0.5, 0.0665], ["N", 0.6667, 0.8333, 0.0665], ["N", 0.5, 0.0, 0.0665], ["N", 0.6667, 0.3333, 0.0665], ["N", 0.8333, 0.6667, 0.0665], ["N", 0.8333, 0.1667, 0.0665], ["Ga", 0.0, 0.5, 0.1067], ["Ga", 0.1667, 0.8333, 0.1067], ["Ga", 0.0, 0.0, 0.1067], ["Ga", 0.1667, 0.3333, 0.1067], ["Ga", 0.3333, 0.6667, 0.1067], ["Ga", 0.3333, 0.1667, 0.1067], ["Ga", 0.5, 0.5, 0.1067], ["Ga", 0.6667, 0.8333, 0.1067], ["Ga", 0.5, 0.0, 0.1067], ["Ga", 0.6667, 0.3333, 0.1067], ["Ga", 0.8333, 0.6667, 0.1067], ["Ga", 0.8333, 0.1667, 0.1067], ["N", 0.1667, 0.6667, 0.1198], ["N", 0.3333, 1.0, 0.1198], ["N", 0.1667, 0.1667, 0.1198], ["N", 0.3333, 0.5, 0.1198], ["N", 0.5, 0.8333, 0.1198], ["N", 0.5, 0.3333, 0.1198], ["N", 0.6667, 0.6667, 0.1198], ["N", 0.8333, 1.0, 0.1198], ["N", 0.6667, 0.1667, 0.1198], ["N", 0.8333, 0.5, 0.1198], ["N", 0.0, 0.8333, 0.1198], ["N", 1.0, 0.3333, 0.1198], ["Ga", 0.1667, 0.6667, 0.16], ["Ga", 0.3333, 1.0, 0.16], ["Ga", 0.1667, 0.1667, 0.16], ["Ga", 0.3333, 0.5, 0.16], ["Ga", 0.5, 0.8333, 0.16], ["Ga", 0.5, 0.3333, 0.16], ["Ga", 0.6667, 0.6667, 0.16], ["Ga", 0.8333, 1.0, 0.16], ["Ga", 0.6667, 0.1667, 0.16], ["Ga", 0.8333, 0.5, 0.16], ["Ga", 0.0, 0.8333, 0.16], ["Ga", 1.0, 0.3333, 0.16], ["N", 0.0, 0.5, 0.1732], ["N", 0.1667, 0.8333, 0.1732], ["N", 0.0, 0.0, 0.1732], ["N", 0.1667, 0.3333, 0.1732], ["N", 0.3333, 0.6667, 0.1732], ["N", 0.3333, 0.1667, 0.1732], ["N", 0.5, 0.5, 0.1732], ["N", 0.6667, 0.8333, 0.1732], ["N", 0.5, 0.0, 0.1732], ["N", 0.6667, 0.3333, 0.1732], ["N", 0.8333, 0.6667, 0.1732], ["N", 0.8333, 0.1667, 0.1732], ["Ga", 0.0, 0.5, 0.2134], ["Ga", 0.1667, 0.8333, 0.2134], ["Ga", 0.0, 0.0, 0.2134], ["Ga", 0.1667, 0.3333, 0.2134], ["Ga", 0.3333, 0.6667, 0.2134], ["Ga", 0.3333, 0.1667, 0.2134], ["Ga", 0.5, 0.5, 0.2134], ["Ga", 0.6667, 0.8333, 0.2134], ["Ga", 0.5, 0.0, 0.2134], ["Ga", 0.6667, 0.3333, 0.2134], ["Ga", 0.8333, 0.6667, 0.2134], ["Ga", 0.8333, 0.1667, 0.2134], ["N", 0.1667, 0.6667, 0.2265], ["N", 0.3333, 1.0, 0.2265], ["N", 0.1667, 0.1667, 0.2265], ["N", 0.3333, 0.5, 0.2265], ["N", 0.5, 0.8333, 0.2265], ["N", 0.5, 0.3333, 0.2265], ["N", 0.6667, 0.6667, 0.2265], ["N", 0.8333, 1.0, 0.2265], ["N", 0.6667, 0.1667, 0.2265], ["N", 0.8333, 0.5, 0.2265], ["N", 0.0, 0.8333, 0.2265], ["N", 1.0, 0.3333, 0.2265], ["H", 0.3333, 1.0, 0.2475], ["H", 0.1667, 0.1667, 0.2475], ["H", 0.3333, 0.5, 0.2475], ["H", 0.5, 0.8333, 0.2475], ["H", 0.6667, 0.6667, 0.2475], ["H", 0.6667, 0.1667, 0.2475], ["H", 0.8333, 0.5, 0.2475], ["H", 0.0, 0.8333, 0.2475], ["H", 1.0, 0.3333, 0.2475], ["Mg", 0.0034, 0.5166, 0.6655], ["Mg", 0.5057, 0.8297, 0.6315], ["Mg", 0.1567, 0.1454, 0.9482], ["O", 0.1003, 0.7862, 0.8077], ["Mg", 0.332, 0.5262, 0.83], ["Mg", 0.2282, 0.2024, 0.7885], ["N", 0.8265, 0.1962, 0.8092], ["O", 0.5302, 0.2166, 0.8227], ["O", 0.3173, 0.8098, 0.6628], ["O", 0.5009, 0.483, 0.6174], ["O", 0.3404, 0.1672, 0.6135], ["Mg", 0.6496, 0.6456, 0.9433], ["Mg", 0.7153, 0.0932, 0.7725], ["N", 0.5234, 0.9035, 0.7671], ["Mg", 0.4035, 0.9286, 0.8739], ["Mg", 0.0215, 0.8552, 0.6286], ["O", 0.4657, 0.5964, 0.6774], ["O", 0.9327, 0.2738, 0.7227], ["O", 0.8568, 0.3394, 0.914], ["N", 0.3505, 0.1883, 0.9583], ["Mg", 0.3419, 0.1503, 0.6848], ["Mg", 0.9181, 0.9156, 0.8844], ["N", 0.3037, 0.9503, 0.7171], ["Mg", 0.8129, 0.9397, 0.9422], ["Mg", 0.068, 0.8973, 0.8365], ["Mg", 0.3513, 0.0337, 0.818], ["N", 0.1441, 0.4448, 0.6648], ["Mg", 0.8229, 0.512, 0.6263], ["N", 0.315, 0.6592, 0.9604], ["N", 0.1684, 0.4886, 0.9098], ["N", 0.5305, 0.0065, 0.6164], ["O", 0.6754, 0.3368, 0.6125], ["Mg", 0.8227, 0.4762, 0.9389], ["Mg", 0.5665, 0.3377, 0.7389], ["O", 0.8411, 0.7824, 0.77], ["Mg", 0.4887, 0.8189, 0.9474], ["Mg", 0.7673, 0.0604, 0.7104], ["Mg", 0.8501, 0.1825, 0.8892], ["N", 0.33, 0.2968, 0.8736], ["Mg", 0.662, 0.8558, 0.8933], ["N", 0.5276, 0.0123, 0.9576], ["Mg", 0.7095, 0.6028, 0.7867], ["O", 0.5809, 0.9064, 0.7008], ["Mg", 0.8905, 0.0643, 0.8318], ["O", 0.3927, 0.2843, 0.7166], ["Mg", 0.1366, 0.457, 0.7391], ["Mg", 0.2079, 0.6968, 0.6269], ["Mg", 0.3325, 0.6561, 0.8912], ["O", 0.0544, 0.0285, 0.7275], ["Mg", 0.1803, 0.8572, 0.6814], ["N", 0.3563, 0.6574, 0.6151], ["O", 0.7685, 0.034, 0.9148], ["N", 0.6905, 0.5043, 0.9694], ["Mg", 0.6844, 0.1861, 0.6342], ["Mg", 0.8424, 0.3827, 0.7369], ["O", 0.1608, 0.8399, 0.9592], ["O", 0.9428, 0.7589, 0.8629], ["Mg", 0.1687, 0.1456, 0.6298], ["Mg", 0.8342, 0.5732, 0.8412], ["Mg", 0.026, 0.5267, 0.8922], ["Mg", 0.2077, 0.7248, 0.8339], ["Mg", 0.017, 0.5893, 0.7917], ["Mg", 0.4224, 0.0047, 0.7549], ["N", 0.1771, 0.3268, 0.7628], ["Mg", 0.6629, 0.6398, 0.6363], ["O", 0.648, 0.5328, 0.8556], ["Mg", 0.5119, 0.3621, 0.9416], ["Mg", 0.0624, 0.3392, 0.7947], ["O", 0.6658, 0.4411, 0.9102], ["O", 0.2164, 0.7287, 0.8739], ["O", 0.3979, 0.0369, 0.9057], ["Mg", 0.6409, 0.7821, 0.683], ["Mg", 0.3617, 0.0137, 0.6321], ["N", 0.01, 0.5297, 0.6197], ["O", 0.984, 0.9751, 0.9611], ["Mg", 0.4262, 0.4939, 0.7763], ["Mg", 0.2911, 0.4863, 0.9425], ["O", 0.8182, 0.7967, 0.6983], ["Mg", 0.3515, 0.0139, 0.9456], ["O", 0.8169, 0.5204, 0.8026], ["Mg", 0.4775, 0.8135, 0.8038], ["O", 0.4285, 0.9085, 0.8312], ["Mg", 0.6493, 0.799, 0.7686], ["Mg", 0.6576, 0.3284, 0.7926], ["Mg", 0.036, 0.8997, 0.7852], ["Mg", 0.9955, 0.9855, 0.6875], ["O", 0.656, 0.1393, 0.8748], ["N", 0.0092, 0.2214, 0.8619], ["N", 0.1275, 0.3024, 0.9588], ["O", 0.0213, 0.5443, 0.752], ["O", 0.9876, 0.6599, 0.9154], ["N", 0.1525, 0.007, 0.6621], ["Mg", 0.1749, 0.338, 0.888], ["N", 0.1389, 0.5237, 0.8173], ["Mg", 0.1461, 0.6606, 0.9461], ["Mg", 0.6411, 0.1264, 0.8349], ["O", 0.7216, 0.5234, 0.6596], ["Mg", 0.8238, 0.6221, 0.694], ["Mg", 0.4582, 0.7746, 0.7327], ["O", 0.8818, 0.4551, 0.8624], ["Mg", 0.1153, 0.8194, 0.8871], ["Mg", 0.0015, 0.8364, 0.9367], ["Mg", 0.5108, 0.3156, 0.631], ["O", 0.6508, 0.8034, 0.9633], ["Mg", 0.2477, 0.0888, 0.7356], ["Mg", 0.0079, 0.1645, 0.744], ["O", 0.8403, 0.6913, 0.6143], ["Mg", 0.6772, 0.3435, 0.6796], ["O", 0.6776, 0.8249, 0.6429], ["Mg", 0.0093, 0.3629, 0.9392], ["N", 0.5478, 0.6699, 0.8033], ["O", 0.0994, 0.9776, 0.9055], ["O", 0.4671, 0.5066, 0.9283], ["O", 0.8892, 0.0781, 0.6769], ["O", 0.1839, 0.853, 0.6135], ["Mg", 0.2995, 0.6256, 0.6808], ["O", 0.4437, 0.6145, 0.8646], ["Mg", 0.8031, 0.6314, 0.8937], ["Mg", 0.1758, 0.2092, 0.8432], ["Mg", 0.8679, 0.8711, 0.7353], ["Mg", 0.0278, 0.3561, 0.6278], ["O", 0.326, 0.3539, 0.8156], ["Mg", 0.3267, 0.4881, 0.6356], ["Mg", 0.4744, 0.3491, 0.8402], ["O", 0.8339, 0.3242, 0.6659], ["O", 0.8513, 0.1771, 0.6166], ["O", 0.4858, 0.8395, 0.904], ["O", 0.5606, 0.4219, 0.7733], ["Mg", 0.6239, 0.6986, 0.8431], ["Mg", 0.1424, 0.7059, 0.7262], ["O", 0.9778, 0.4946, 0.9628], ["O", 0.8045, 0.0047, 0.7469], ["O", 0.2696, 0.6327, 0.7204], ["Mg", 0.5888, 0.0521, 0.917], ["O", 0.9885, 0.0019, 0.6141], ["O", 0.1766, 0.3178, 0.6148], ["N", 0.5068, 0.1699, 0.6637], ["O", 0.5206, 0.6343, 0.7414], ["Mg", 0.4587, 0.9753, 0.6871], ["Mg", 0.9771, 0.2811, 0.683], ["Mg", 0.718, 0.3327, 0.8865], ["N", 0.7874, 0.7805, 0.9145], ["Mg", 0.4367, 0.4893, 0.7118], ["Mg", 0.2899, 0.1102, 0.8884], ["O", 0.0249, 0.6696, 0.691], ["O", 0.6579, 0.2316, 0.7563], ["O", 0.7312, 0.4431, 0.7152], ["O", 0.7639, 0.8936, 0.8569], ["Mg", 0.9609, 0.361, 0.8406], ["N", 0.0636, 0.0515, 0.8135], ["Mg", 0.839, 0.0137, 0.6366], ["O", 0.2923, 0.0664, 0.7749], ["O", 0.2477, 0.9828, 0.8548], ["Mg", 0.4919, 0.4817, 0.8885]]}, "definitions": "The barrier for holes is the channel's valence edge less the insulator's, and that for electrons is the insulator's conduction edge less the channel's. By our own rule, the glass's valence edge passes over one filled level for every 20 anions, which in oxides usually puts it 0.2 to 0.7 eV under the highest, and with nitrogen can put it further. Its conduction edge passes over up to as many empty levels that are spread over fewer than ten atoms.", "run_times": ["r²SCAN and HSE06 on the channel's crystal (4 atoms): 11 s on 16 vCPUs (Intel Xeon).", "melt, quench and vibrations of the glass with PET-MAD, 6 runs (140 atoms): 3,152 to 3,461 s each on 4 vCPUs (AMD EPYC).", "r²SCAN relaxation of the glass in the DFT code, 6 runs (140 atoms): 93 to 361 s each on 16 vCPUs (AMD EPYC).", "levels of the glass in the DFT code, once with HSE06 and twice with dielectric-dependent PBE0, 6 runs (140 atoms): 344 to 725 s each on 16 vCPUs (AMD EPYC, Intel Xeon).", "melt and quench of the insulator on the channel with PET-MAD, 10 runs (322 atoms): 1,513 to 9,881 s each on 16 vCPUs (AMD EPYC).", "r²SCAN relaxation of the stack in the DFT code, 10 runs (412 atoms): 320 to 718 s each on 16 vCPUs (AMD EPYC, Intel Xeon)."]}